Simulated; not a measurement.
{"formula": "CoGa2S4", "space_group": "I-42m", "property": "electric field gradients and quadrupole couplings", "method": {"name": "r²SCAN", "program": "dft", "known_error": "In our tests on 74 crystals, none a known magnet or with a U, 83 quadrupole couplings lay typically 10% from the measured ones, but small ones can be far off, and in four salts with nearly degenerate d orbitals Fe's Mössbauer splittings were mostly 1.6 to 3 times too large."}, "notes": ["The gradients are for atoms at rest. Vzz is the tensor's principal value of largest size. A coupling is the size of eQVzz/h, for the isotope's tabulated quadrupole moment Q (Stone, IAEA, INDC(NDS)-0833, 2021).", "The gradients are those of the magnetic state, whose order, uneven filling of the orbitals or slight distortion can give a site a gradient or an asymmetry that the structure's symmetry forbids. Where it makes a site's atoms differ, the largest is given. An NQR line leaves out the hyperfine field of that order, which would split it.", "The remaining notes are on the crystal's structure and ground state.", "r²SCAN can choose the wrong magnetic order, or give one to a crystal that really has none."], "caution": "The crystal's structure or ground state is in some doubt; see the notes after the results.", "values": {"sites": {"Co": {"Vzz_1e21_V_per_m2": -3.17, "asymmetry": 0.0, "isotope": "59Co", "quadrupole_coupling_size_MHz": 32.2, "highest_NQR_line_MHz": 6.91}, "Ga": {"Vzz_1e21_V_per_m2": 0.38, "asymmetry": 0.05, "Vzz_axis": "along c", "isotope": "69Ga", "quadrupole_coupling_size_MHz": 1.58, "highest_NQR_line_MHz": 0.79}, "S": {"Vzz_1e21_V_per_m2": -10.1, "asymmetry": 0.56, "isotope": "33S", "quadrupole_coupling_size_MHz": 17.0, "highest_NQR_line_MHz": 8.94}}}, "structure": {"cell": {"a": 5.18, "c": 10.723}, "sites": [["Co", "2a", 0, 0, 0], ["Ga", "4d", 0, 0.5, 0.25], ["S", "8i", 0.2438, 0.2438, 0.3787]], "relaxed_in": "r²SCAN", "starting_structure": "a calculated one from the Alexandria database"}, "ground_state": {"method": "r²SCAN", "program": "dft", "energy_above_hull_meV_per_atom": 6, "magnetic_order": "antiferromagnetic"}, "notes_on_the_results": {"notes": ["Among the atoms of Ga, Vzz lies along 2 different directions.", "By Löwdin's projections, Ga's p orbital along the axis of Vzz holds 0.56 electrons, and the two across it 0.56 each on average. These counts move charge from anions to cations, so they compare only between sites with like neighbours, and to about 0.03 electron. In our tests an imbalance of under 0.2 electron followed the gradient poorly.", "The remaining notes are on the crystal's structure and ground state.", "The crystal lies 6 meV per atom above another structure of this formula, one from the Materials Project in space group I-4.", "Without a U, the gap in r²SCAN of a compound with moments on an open d shell can be several times too narrow."]}, "run_times": {"this_property": ["r²SCAN single point with electric field gradients (14 atoms, 128 k-points, spin-polarised): 24 s on 16 vCPUs (AMD EPYC).", "r²SCAN single point (14 atoms, 128 k-points, spin-polarised): 33 s on 16 vCPUs (Intel Xeon).", "Together these used 15 vCPU-minutes."]}}